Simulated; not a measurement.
{"formula": "Cs3ErF6", "space_group": "C2/m", "property": "effective masses", "method": {"name": "r²SCAN without spin–orbit coupling or phonons, as the bare bands' conductivity masses, averaged over each edge's carriers at 300 K", "program": "Our DFT code and BoltzTraP2 26.3.1"}, "notes": ["A carrier's mass is the harmonic mean over directions.", "The distance to the next band is the least at one k-point, among the states within 0.1 eV of the edge.", "Real 4f levels, which are left out, can lie within the gap, and then take the place of a band edge.", "Coordinates of k are in the reciprocal axes of the conventional cell.", "The remaining notes are on the crystal's structure and ground state.", "Er is calculated as trivalent, with its 4f electrons held in the core, so their moment and levels are left out. Its PAW file is pslibrary's, regenerated with an added f projector that was set by agreement with VASP.", "The gap in r²SCAN is usually too narrow, but the 4f levels that are left out, above all Pr's and Tb's, can really lie inside a wide gap, and make the real one narrower still."], "caution": "Some of these results are doubtful; see the notes after them.", "structure": {"cell": {"a": 11.738, "b": 6.801, "c": 7.06, "beta": 123.7}, "sites": [["Cs", "2a", 0, 0, 0], ["Cs", "4i", 0.2439, 0, 0.7329], ["Er", "2d", 0, 0.5, 0.5], ["F", "4i", 0.2957, 0, 0.1976], ["F", "8j", 0.0595, 0.2781, 0.3546]], "relaxed_in": "r²SCAN", "starting_structure": "a calculated one from the Alexandria database"}, "values": {"electron_mass_mₑ": 0.5, "electron_masses_by_direction_mₑ": {"at 4° from the normal to the bc plane": 0.45, "along b": 0.48, "at 4° from c": 0.56}, "electron_density_of_states_mass_mₑ": 0.49, "effective_density_of_conduction_states_at_300_K_per_cm3": 8.6e+18, "conduction_bottom_at": "Γ", "distance_to_the_next_conduction_band_eV": 1.38, "hole_mass_mₑ": 7.6, "hole_masses_by_direction_mₑ": {"at 17° from [101]": 4.2, "at 16° from [10−1]": 12, "along b": 14}, "hole_density_of_states_mass_mₑ": 7.9, "effective_density_of_valence_states_at_300_K_per_cm3": 5.6e+20, "valence_top_at": "zone-boundary point k = (0, 0, 0.5)", "distance_to_the_next_valence_band_eV": 0.02}, "ground_state": {"method": "r²SCAN", "program": "our DFT code", "energy_above_hull_meV_per_atom": 0, "magnetic_order_without_4f_moments": "none"}, "notes_on_the_results": {"notes": ["The remaining notes are on the crystal's structure and ground state.", "Learned potentials relaxed some other structures of this formula and put them higher, and DFT didn't calculate them, so one may still be lower."], "on_the_method": {"known_error": "We have no test on bands as narrow as its holes', whose masses depend strongly on the functional, and whose real carriers often hop as small polarons."}}, "run_times": {"this_property": ["Our DFT code, r²SCAN single point with band energies, 2 runs (10 atoms, 48 k-points): 10 s (bands at 5 k-points) and 19 s (bands at 68 k-points) on 4 vCPUs (Intel Xeon).", "Our DFT code, r²SCAN single point with band energies, 4 runs (10 atoms, 48 k-points): from 6 s to 16 s (both of those: bands at 320 k-points) on 16 vCPUs, summing to 49 s.", "BoltzTraP2, band interpolation and Boltzmann transport (10 atoms, 11 bands, 588 irreducible k-points): 42 s on 4 vCPUs (AMD EPYC).", "Together these used 18 vCPU-minutes."]}}